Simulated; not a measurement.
{"formula": "K2TbIO6", "space_group": "Fm-3m", "property": "effective masses", "method": {"name": "r²SCAN without spin–orbit coupling or phonons, as the bare bands' conductivity masses, averaged over each edge's carriers at 300 K", "program": "Our DFT code and BoltzTraP2 26.3.1", "known_error": "We have no test with 4f electrons in the core, and in our tests against HSE06 with spin–orbit coupling, r²SCAN's mean masses were 8% off for the electrons of 12 semiconductors and 13% off for the holes of nine, which were mostly too light."}, "notes": ["The distance to the next band is the least at one k-point, among the states within 0.1 eV of the edge.", "Real 4f levels, which are left out, can lie within the gap, and then take the place of a band edge.", "The remaining notes are on the crystal's structure and ground state.", "Tb is calculated as trivalent, with its 4f electrons held in the core, so their moment and levels are left out. Its PAW file is pslibrary's, regenerated with an added f projector that was set by agreement with VASP.", "Tb's filled 4f level can really lie above the anions' bands, and narrow the gap greatly.", "The gap in r²SCAN is usually too narrow, unless a real 4f level lies inside it.", "The ground state's values with spin–orbit coupling are our DFT code's without it, plus the changes that VASP finds in r²SCAN, since our DFT code can't add it with our PAW files that hold 4f electrons in the core."], "values": {"electron_mass_mₑ": 0.52, "electron_density_of_states_mass_mₑ": 1.1, "effective_density_of_conduction_states_at_300_K_per_cm3": 2.8e+19, "conduction_bottom_at": "X", "distance_to_the_next_conduction_band_eV": 3.38, "hole_mass_mₑ": 2.6, "hole_density_of_states_mass_mₑ": 9.5, "effective_density_of_valence_states_at_300_K_per_cm3": 7.3e+20, "valence_top_at": "Γ", "distance_to_the_next_valence_band_eV": 0.0}, "structure": {"cell": {"a": 8.25}, "sites": [["K", "8c", 0.25, 0.25, 0.25], ["Tb", "4a", 0, 0, 0], ["I", "4b", 0.5, 0.5, 0.5], ["O", "24e", 0.2723, 0, 0]], "relaxed_in": "r²SCAN", "starting_structure": "a calculated one from the Alexandria database"}, "ground_state": {"method": "r²SCAN", "program": "our DFT code", "energy_above_hull_meV_per_atom": 0, "magnetic_order_without_4f_moments": "none"}, "notes_on_the_results": {"notes": ["Three bands meet at the valence top, to within 5 meV."]}, "run_times": {"this_property": ["Our DFT code, r²SCAN single point with band energies, 3 runs (10 atoms, 4×4×4 k-mesh): from 6 s (bands at 3 k-points) to 17 s (bands at 112 k-points) on 4 vCPUs (Intel Xeon), summing to 31 s.", "Our DFT code, r²SCAN single point with band energies, 3 runs (10 atoms, 4×4×4 k-mesh): from 6 s (bands at 173 k-points) to 27 s (bands at 320 k-points) on 16 vCPUs (Intel Xeon), summing to 41 s.", "BoltzTraP2, band interpolation and Boltzmann transport (10 atoms, 4 bands, 280 irreducible k-points): 12 s on 4 vCPUs (AMD EPYC).", "Together these used 14 vCPU-minutes."]}}